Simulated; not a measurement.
{"formula": "Ta5Al", "space_group": "Cmmm", "property": "relaxed structure and formation energy", "method": {"name": "r²SCAN", "program": "dft", "known_error": "On alloys and other crystals with few anions or none in our tests, it missed measured formation enthalpies by 0.05 eV per atom and volumes by 1.5% on average. Its competing phases and elements may have used any of our builds. Put on one zero, their energies agreed within 0.13 meV per atom in nine of ten, but about one magnetic run in fifty ended in another state."}, "notes": ["A learned potential took the relaxation's first steps, and DFT finished it. No distortion of lower symmetry was looked for, except any that an order of spins or orbitals brings, so the crystal may be unstable against one.", "The values with spin–orbit coupling rest on a further run, with no atom moved. All the others leave it out.", "The hull is built from a list of measured and predicted phases of these elements, in the same method. Most of those were relaxed by a learned potential and then loosely by DFT, which in a few left the potential's cell as it was.", "In our tests the cohesive energies of 22 transition metals missed by 0.4 eV per atom on average, and a compound carries its elements' errors in proportion.", "The states at the Fermi level are averaged over about 0.1 eV.", "A label such as Ta1 counts that element's sites, in the structure's order.", "The formation energy is relative to bcc Ta and fcc Al.", "Our list of phases has no other structure of this formula, so none was compared."], "values": {"formation_energy_eV_per_atom": -0.087, "energy_above_hull_meV_per_atom": 72, "cohesive_energy_eV_per_atom": 7.32, "band_gap_eV": 0.0, "states_at_fermi_level_per_eV_per_atom": 0.93, "unenhanced_sommerfeld_coefficient_mJ_per_K2_per_mol_of_atoms": 2.18, "density_g_per_cm3": 14.62, "volume_Å3_per_atom": 17.64, "magnetic_order": "none", "formation_energy_with_spin_orbit_eV_per_atom": -0.091, "band_gap_with_spin_orbit_eV": 0.0, "states_at_fermi_level_with_spin_orbit_per_eV_per_atom": 0.98, "dimensions_of_bonding": 3, "is_polar": false, "nearest_neighbours_Å": {"Ta–Ta": 2.79, "Ta–Al": 2.84}, "neighbours": {"Ta1": "10 Ta (4 at 2.79, 4 at 3.23 and 2 at 3.44 Å) and 4 Al at 2.84 Å", "Ta2": "12 Ta at 2.84 to 3.44 Å and 2 Al at 2.87 Å", "Ta3": "12 Ta (8 at 2.79 to 2.89 and 4 at 3.31 to 3.44 Å) and 2 Al at 3.15 Å", "Al": "12 Ta (4 at 2.84, 4 at 2.87 and 4 at 3.15 Å)"}, "shortest_distances_of_other_pairs_Å": {"Al–Al": 3.44}, "lowest_mixture_of_other_formulas": [{"formula": "Ta7Al", "space_group": "F4_132", "share_of_atoms": 0.8, "formation_energy_eV_per_atom": -0.124, "structure_is_from": "our own calculations"}, {"formula": "Ta2Al", "space_group": "P4_2/mnm", "share_of_atoms": 0.2, "formation_energy_eV_per_atom": -0.302, "structure_is_from": "the Materials Project"}], "energy_above_that_mixture_meV_per_atom": 72}, "structure": {"cell": {"a": 4.52, "b": 13.63, "c": 3.437}, "sites": [["Ta", "2a", 0, 0, 0], ["Ta", "4i", 0, 0.3311, 0], ["Ta", "4j", 0, 0.1611, 0.5], ["Al", "2c", 0.5, 0, 0.5]], "relaxed_in": "r²SCAN", "before_relaxation": {"source": "a calculated one from the Alexandria database", "space_group": "Cmmm", "cell": {"a": 4.531, "b": 13.669, "c": 3.459}, "sites": [["Ta", "2a", 0, 0, 0], ["Ta", "4i", 0, 0.3313, 0], ["Ta", "4j", 0, 0.1612, 0.5], ["Al", "2c", 0.5, 0, 0.5]]}}, "notes_on_the_results": {"notes": ["The relaxed crystal is itself among the listed phases, one from Alexandria.", "No lower state came from starting with parallel or opposed spins."]}, "run_times": {"relaxation_and_ground_state": ["The learned potential PET-MAD, first guess at the structure, which DFT may not use (6 atoms): 10 s on 4 vCPUs (AMD EPYC).", "r²SCAN single point, 11 runs (6 atoms): from 3 s (288 k-points, light settings) to 16 s (288 k-points, spin-polarised, light settings) on 4 vCPUs, summing to 1.8 min.", "r²SCAN relaxation (6 atoms, 336 k-points, 6 steps): 21 s on 4 vCPUs (Intel Xeon Platinum 8259CL).", "r²SCAN relaxation (6 atoms, 864 k-points, 5 steps): 11 s on 16 vCPUs (AMD EPYC).", "r²SCAN single point with band energies (6 atoms, 384 k-points, bands at 318 k-points): 15 s on 4 vCPUs (Intel Xeon 6975P-C).", "r²SCAN single point with density of states (6 atoms, 243 k-points, 1,944-point k-mesh for the density of states): 10 s on 4 vCPUs (AMD EPYC).", "r²SCAN+SOC single point with density of states (6 atoms, 243 k-points, 1,944-point k-mesh for the density of states): 9 s on 16 vCPUs (AMD EPYC).", "Together these used 16 vCPU-minutes."]}}